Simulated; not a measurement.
{"formula": "CuAg4In", "space_group": "P4/mmm", "property": "Bader charges", "method": {"name": "r²SCAN, with Bader's analysis of the density", "program": "our DFT code", "known_error": "In our tests on over 100 crystals, our DFT code's and VASP's mean charges of an element differed by 0.01 e in the median, and by about 0.3 e at most, in perchlorates, where our DFT code's match a calculation with all the electrons."}, "notes": ["A Bader charge is not an oxidation state: in a salt it's usually smaller, and in an alloy it also counts how the atoms share the space.", "Our own script averages the atoms' charges, and gives any maximum of the density on a bond between two like atoms of a non-metal or metalloid to those atoms.", "Electrons between the atoms, as in an electride, count as an atom's unless the density has a maximum there."], "caution": "The crystal's structure or ground state is in some doubt; see the notes after the results.", "values": {"mean_charges_e": {"Cu": 0.13, "Ag": -0.09, "In": 0.22}, "mean_basin_volumes_Å3": {"Cu": 12.5, "Ag": 17.7, "In": 19.8}}, "structure": {"cell": {"a": 3.009, "c": 11.413}, "sites": [["Cu", "1a", 0, 0, 0], ["Ag", "2g", 0, 0, 0.3116], ["Ag", "2h", 0.5, 0.5, 0.1398], ["In", "1d", 0.5, 0.5, 0.5]], "relaxed_in": "r²SCAN", "starting_structure": "a calculated one from the Alexandria database"}, "ground_state": {"method": "r²SCAN", "program": "our DFT code", "energy_above_hull_meV_per_atom": 82, "magnetic_order": "none"}, "notes_on_the_results": {"notes": ["The remaining notes are on the crystal's structure and ground state.", "The crystal's relaxation moved far from the starting structure."]}, "run_times": {"this_property": ["Our DFT code, r²SCAN single point with Bader charges (6 atoms, 768 k-points): 19 s on 4 vCPUs (Intel Xeon)."]}}